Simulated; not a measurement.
{"formula": "Ba6Bi2AsS", "space_group": "P2_1/c", "property": "relaxed structure and formation energy", "method": {"name": "r²SCAN+rVV10", "program": "dft"}, "notes": ["A learned potential took the relaxation's first steps, and DFT finished it. No distortion of lower symmetry was looked for, except any that an order of spins or orbitals brings, so the crystal may be unstable against one.", "The values with spin–orbit coupling rest on a further run, with no atom moved and the spins started along c. All the others leave it out.", "The hull is built from a list of measured and predicted phases of these elements, in the same method. Most of those were relaxed by a learned potential and then loosely by DFT, which in a few left the potential's cell as it was.", "Without spin–orbit coupling, which lowers free atoms of Tl, Pb, Bi and Po, the cohesive energy is too high.", "The states at the Fermi level are averaged over about 0.1 eV.", "A label such as Ba1 counts that element's sites, in the structure's order.", "Our list of phases has no other structure of this formula, so none was compared."], "caution": "Some of these results are doubtful; see the notes after them.", "structure": {"cell": {"a": 7.928, "b": 9.132, "c": 14.182, "beta": 123.72}, "sites": [["Ba", "4e", 0.1273, 0.0446, 0.2522], ["Ba", "4e", 0.2386, 0.6906, 0.0607], ["Ba", "4e", 0.3895, 0.1896, 0.0631], ["Bi", "4e", 0.2949, 0.0968, 0.7483], ["As", "2a", 0, 0, 0], ["S", "2d", 0.5, 0, 0.5]], "relaxed_in": "r²SCAN+rVV10", "before_relaxation": {"source": "a calculated one from the Alexandria database", "space_group": "P2_1/c", "cell": {"a": 8.096, "b": 9.176, "c": 14.429, "beta": 124.06}, "sites": [["Ba", "4e", 0.126, 0.0449, 0.2519], ["Ba", "4e", 0.2431, 0.6916, 0.0613], ["Ba", "4e", 0.3868, 0.1909, 0.0644], ["Bi", "4e", 0.2911, 0.0945, 0.748], ["As", "2a", 0, 0, 0], ["S", "2d", 0.5, 0, 0.5]]}}, "values": {"formation_energy_eV_per_atom": -1.387, "energy_above_hull_meV_per_atom": 74, "cohesive_energy_eV_per_atom": 3.85, "band_gap_eV": 0.0, "states_at_fermi_level_per_eV_per_atom": 0.38, "unenhanced_sommerfeld_coefficient_mJ_per_K2_per_mol_of_atoms": 0.89, "density_g_per_cm3": 5.25, "volume_Å3_per_atom": 42.7, "magnetic_order": "ferromagnetic", "kind_of_order_is_decided_in_this_method": false, "net_moment_μB_per_formula_unit": 0.99, "formation_energy_with_spin_orbit_eV_per_atom": -1.382, "band_gap_with_spin_orbit_eV": 0.0, "states_at_fermi_level_with_spin_orbit_per_eV_per_atom": 0.38, "dimensions_of_bonding": 3, "is_polar": false, "nearest_neighbours_Å": {"Ba–S": 3.12, "Ba–As": 3.16, "Ba–Bi": 3.55}, "neighbours": {"Ba1": "1 S at 3.12 Å, 1 As at 3.16 Å (S–Ba–As 140°) and 2 Bi at 3.55 and 3.58 Å [BaSAsBi₂, with angles of 89 to 140°]", "Ba2": "1 S at 3.17 Å, 1 As at 3.24 Å and 3 Bi (1 at 3.58, 1 at 3.70 and 1 at 4.15 Å)", "Ba3": "1 As at 3.20 Å, 1 S at 3.24 Å and 3 Bi (1 at 3.58, 1 at 3.67 and 1 at 4.18 Å)", "Bi": "8 Ba (6 at 3.55 to 3.70 and 2 at 4.15 to 4.18 Å) [1 more Ba at 4.76 Å]", "As": "6 Ba (2 at 3.16, 2 at 3.20 and 2 at 3.24 Å) [AsBa₆ octahedron, angles 86 to 94°]", "S": "6 Ba (2 at 3.12, 2 at 3.17 and 2 at 3.24 Å) [SBa₆ octahedron, angles 85 to 95°]"}, "lowest_mixture_of_other_formulas": [{"formula": "Ba5Bi2As", "space_group": "Pnma", "share_of_atoms": 0.8, "formation_energy_eV_per_atom": -1.214, "structure_is_from": "Alexandria"}, {"formula": "BaS", "space_group": "Fm-3m", "share_of_atoms": 0.2, "formation_energy_eV_per_atom": -2.448, "structure_is_from": "the Materials Project"}], "energy_above_that_mixture_meV_per_atom": 74}, "notes_on_the_results": {"notes": ["The formation energy is relative to bcc Ba, rhombohedral Bi, grey As and orthorhombic S₈.", "The magnetic order is undecided, since a rougher run with opposed spins, which are slight within the atomic spheres, ended near or below parallel spins and wasn't followed up. DFT often gives a metal weak moments that the real one lacks, so this one's may not be real."], "on_the_method": {"known_error": "On compounds with a large volume per atom in our tests, it missed measured formation enthalpies by 0.06 eV per atom and volumes by 1.7% on average. Its competing phases and elements may have used any of our builds. Put on one zero, their energies agreed within 0.13 meV per atom in nine of ten, but about one magnetic run in fifty ended in another state."}}, "run_times": {"relaxation_and_ground_state": ["The learned potential PET-MAD, first guess at the structure, which DFT may not use (20 atoms): 25 s on 4 vCPUs (Intel Xeon).", "r²SCAN+rVV10 single point, 11 runs (20 atoms): from 12 s to 96 s (both of those: 60 k-points, spin-polarised, light settings) on 16 vCPUs, summing to 5.8 min.", "r²SCAN+rVV10 relaxation, 5 runs (20 atoms): from 34 s (120 k-points, 4 steps) to 1.9 min (54 k-points, spin-polarised, 6 steps) on 16 vCPUs, summing to 5.3 min.", "r²SCAN+rVV10 single point with band energies, 2 runs (20 atoms, 120 k-points, spin-polarised): 78 s (bands at 113 k-points) and 94 s (bands at 27 k-points) on 16 vCPUs.", "r²SCAN+rVV10 single point with density of states (20 atoms, 24 k-points, 192-point k-mesh for the density of states, spin-polarised): 58 s on 16 vCPUs (Intel Xeon).", "r²SCAN+rVV10+SOC single point with density of states (20 atoms, 24 k-points, 192-point k-mesh for the density of states): 5.7 min on 16 vCPUs (Intel Xeon).", "Together these used 5.5 vCPU-hours."]}}